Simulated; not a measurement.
{"formula": "Li2SO4·H2O", "space_group": "P2_1", "property": "the electronic and static permittivities, Born charges and optical vibrations at Γ", "method": {"name": "the dielectric response, starting from the crystal as relaxed in revPBE", "program": "our DFT code", "run_in": "revPBE", "as_run": ["Our DFT code calculated the response to a field and the vibrations at Γ by perturbation theory in revPBE, for the relaxed crystal."], "by_quantity": ["birefringence: revPBE, of the electrons alone, at long wavelengths; in size", "refractive index: revPBE, of the electrons alone, at long wavelengths"], "in_general": "Perturbation theory gives the electronic permittivity and, except in most magnets, the Born charges. Where it can't take the ground state's functional, another stands in. Harmonic vibrations give the ions' part. Against measurements, r²SCAN's electronic permittivity was typically 5% off (HSE06's 2%), at worst 31% high or 66% low, and the top frequency 3%. Across 120 crystals, r²SCAN's static permittivity was typically 4% off below 20, and 21% above. Our DFT code gives the electrons' response and force constants. A repeat uses VASP. Our own scripts take slopes where runs give only forces or Berry phases, impose symmetry and sum rules, find the modes, and apply Gonze and Lee's formulas."}, "notes": ["Our DFT code calculated the response to a field and the vibrations at Γ by perturbation theory in revPBE, for the relaxed crystal."], "values": {"electronic_permittivity": 2.15, "static_permittivity": 5.5, "refractive_index": 1.467, "birefringence": 0.028, "lowest_optical_vibration_at_Γ_in_cm⁻¹": 80, "highest_vibration_at_Γ_without_the_longitudinal_shift_in_cm⁻¹": 3601, "highest_vibration_at_Γ_with_the_longitudinal_shift_in_cm⁻¹": 3607}, "structure": {"cell": {"a": 5.67, "b": 5.022, "c": 8.432, "beta": 107.35}, "sites": [["Li", "2a", 0.0592, 0, 0.3954], ["Li", "2a", 0.1982, 0.5163, 0.0048], ["H", "2a", 0.4623, 0.863, 0.3169], ["H", "2a", 0.4923, 0.6002, 0.5545], ["S", "2a", 0.2019, 0.0206, 0.7912], ["O", "2a", 0.0726, 0.131, 0.6214], ["O", "2a", 0.0939, 0.1476, 0.9157], ["O", "2a", 0.159, 0.7251, 0.7896], ["O", "2a", 0.4076, 0.9414, 0.4064], ["O", "2a", 0.471, 0.0825, 0.8337]], "relaxed_in": "revPBE", "starting_structure": "a measured one from the Crystallography Open Database"}, "notes_on_the_results": {"notes": ["Electronic permittivity ε∞, with the ions held: 2.19 along b, and from 2.11 to 2.16 in the plane of a and c, with a mean of 2.15. Well below the gap and above the vibrations, the mean gives a refractive index of 1.467, and the birefringence is 0.028.", "Born charges in e, as means over directions, with their range over an element's sites: Li +1.07 to +1.12, H +0.46 to +0.50, S +3.24, O −1.38 to −0.90.", "Static permittivity, with the ions free and the cell held: 6.57 along b, and from 4.48 to 5.48 in the plane of a and c, with a mean of 5.51. Of the 3.36 that the ions add to the mean, 0.48 comes from the vibration at 292 cm⁻¹ (kinetic energy 84% Li and 15% O), 0.34 from that at 336 cm⁻¹ (80% Li and 17% O) and 0.34 from that at 122 cm⁻¹ (90% O). The lowest vibration that adds 0.1 or more is at 80 cm⁻¹ (85% O), and adds 0.16. The polar vibrations' mean frequency, weighted by what each adds and taken over inverse squares, is 184 cm⁻¹.", "Optical vibrations at Γ, without the longitudinal shift, run from 80 to 3601 cm⁻¹, and number 57. The lowest one's kinetic energy is 85% O, and the highest one's 93% H. With the field that a long polar wave brings, the highest frequency in any direction is 3607 cm⁻¹."]}, "run_times": {"this_calculation": ["Our DFT code, revPBE DFPT Γ-point phonons, permittivity and Born charges with their ground state (20 atoms, 36 k-points): 2.7 min on 16 vCPUs (AMD EPYC)."]}}